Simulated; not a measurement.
{"formula": "Pd12GaSb3", "space_group": "P4/mmm", "property": "orbital make-up of the electronic states", "method": {"name": "r²SCAN, with Löwdin's projections of the states", "program": "our DFT code", "known_error": "In our tests on 61 crystals, our DFT code and VASP agreed within 0.05 eV on a centre and 1 point on a share nine times in ten, but another choice of orbitals often changes a share by 10 to 60% of itself, and typically moves a centre by 0.1 eV, or by 0.3 for an early metal's d and 0.7 for a metal's p."}, "notes": ["Our DFT code projects the states on free atoms' orbitals, made orthogonal by Löwdin's method, and our own script averages over energy, so counts and shares are approximate.", "A shell's centre is the mean energy of the middle 80% of its filled states, over all its element's atoms, and its marks are the means around their 10% and 90% points. Its count includes its share of the bonds, so a formally empty shell has one too.", "Energies are from the Fermi level, and states are counted down to −12 eV, or −17 for Ga 4s, Ga 4p, Sb 5s and Sb 5p. A shell may have gaps between its marks, so its centre is a mean and needn't be a level. Weight in a distant band can pull a mark far out, and the centre too.", "Densities of states are of both spins, and are converged to about 5%, except beside narrow peaks and in dips. Those at the Fermi level are averaged over about 0.1 eV, so beside a steep edge they take in its tail.", "The rest of the states lies in shells that aren't named, such as most elements' outer s, or in no orbital, as between the atoms. Most metals' empty p shells aren't projected on, so their neighbours' counts and shares take in part of that weight.", "These states are calculated without spin–orbit coupling, which would split Sb 5p."], "structure": {"cell": {"a": 4, "c": 15.848}, "sites": [["Pd", "1a", 0, 0, 0], ["Pd", "1b", 0, 0, 0.5], ["Pd", "2g", 0, 0, 0.2481], ["Pd", "4i", 0, 0.5, 0.119], ["Pd", "4i", 0, 0.5, 0.3733], ["Ga", "1c", 0.5, 0.5, 0], ["Sb", "1d", 0.5, 0.5, 0.5], ["Sb", "2h", 0.5, 0.5, 0.2414]], "relaxed_in": "r²SCAN", "starting_structure": "a calculated one from the Alexandria database"}, "values": {"filled_shells": {"Pd 4d": {"electrons_per_atom": 9.4, "centre_eV": -3.13, "lower_mark_eV": -5.2, "upper_mark_eV": -1.3}, "Ga 4s": {"electrons_per_atom": 1.3, "centre_eV": -6.66, "lower_mark_eV": -8.5, "upper_mark_eV": -1.1}, "Ga 4p": {"electrons_per_atom": 1.9, "centre_eV": -4.13, "lower_mark_eV": -6.2, "upper_mark_eV": -1.7}, "Sb 5s": {"electrons_per_atom": 1.6, "centre_eV": -10.14, "lower_mark_eV": -11.8, "upper_mark_eV": -1.8}, "Sb 5p": {"electrons_per_atom": 3.0, "centre_eV": -5.14, "lower_mark_eV": -6.7, "upper_mark_eV": -1.7}}, "states_at_the_fermi_level_per_eV_per_atom": 0.46, "mean_states_per_eV_per_atom_in_ranges_from_the_fermi_level": {"−1.5 to 0 eV": 0.67, "−0.3 to 0 eV": 0.3, "0 to 0.3 eV": 0.63, "0 to 1.5 eV": 0.45}, "shares_at_the_fermi_level_percent": {"Pd 4d": 55, "Sb 5p": 27, "Ga 4p": 2, "Sb 5s": 2, "Ga 4s": 1, "the rest": 13}, "states_at_the_fermi_level_per_eV_per_atom_of_its_element": {"Pd 4d": 0.34, "Ga 4s": 0.04, "Ga 4p": 0.17, "Sb 5s": 0.045, "Sb 5p": 0.67}}, "ground_state": {"method": "r²SCAN", "program": "our DFT code", "energy_above_hull_meV_per_atom": 48, "magnetic_order": "none"}, "notes_on_the_results": {"notes": ["Within 1.5 eV of the Fermi level the density of states, per eV and atom and averaged over about 0.1 eV, is highest (1.41) at the lower end of that range. Within 1.5 eV of the Fermi level it is lowest (0.18) at −0.35 eV."]}, "run_times": {"this_property": ["Our DFT code, r²SCAN single point with density of states (16 atoms, 243 k-points, 1,445-point k-mesh for the density of states): 44 s on 16 vCPUs (Intel Xeon)."]}}